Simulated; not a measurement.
{"formula": "YPdIn6", "space_group": "P4/mmm", "property": "relaxed structure and formation energy", "method": {"name": "r²SCAN", "program": "dft", "known_error": "On alloys and other crystals with few anions or none in our tests, it missed measured formation enthalpies by 0.05 eV per atom and volumes by 1.5% on average. Its competing phases and elements may have used any of our builds. Put on one zero, their energies agreed within 0.13 meV per atom in nine of ten, but about one magnetic run in fifty ended in another state."}, "notes": ["The hull is built from a list of measured and predicted phases of these elements, in the same method. Most of those were relaxed by a learned potential and then loosely by DFT, which in a few left the potential's cell as it was.", "In our tests the cohesive energies of 22 transition metals missed by 0.4 eV per atom on average, and a compound carries its elements' errors in proportion.", "The states at the Fermi level are averaged over about 0.1 eV.", "A label such as In1 counts that element's sites, in the structure's order.", "The formation energy is relative to hcp Y (ferromagnetic in r²SCAN, unlike the real metal; the moments lower that metal by about 40 meV per Y atom), fcc Pd (ferromagnetic in r²SCAN, unlike the real metal; the moments lower that metal by about 10 meV per Pd atom) and tetragonal In.", "Our list of phases has no other structure of this formula, so none was compared."], "structure": {"cell": {"a": 4.513, "c": 9.653}, "sites": [["Y", "1a", 0, 0, 0], ["Pd", "1b", 0, 0, 0.5], ["In", "2h", 0.5, 0.5, 0.1403], ["In", "4i", 0, 0.5, 0.3345]], "relaxed_in": "r²SCAN", "before_relaxation": {"source": "a guess, made by putting other elements into a known structure and scaling its cell", "space_group": "P4/mmm", "cell": {"a": 4.803, "c": 8.701}, "sites": [["Y", "1a", 0, 0, 0], ["Pd", "1b", 0, 0, 0.5], ["In", "2h", 0.5, 0.5, 0.1523], ["In", "4i", 0, 0.5, 0.3295]]}}, "values": {"formation_energy_eV_per_atom": -0.309, "energy_above_hull_meV_per_atom": 146, "cohesive_energy_eV_per_atom": 3.14, "band_gap_eV": 0.0, "states_at_fermi_level_per_eV_per_atom": 0.3, "unenhanced_sommerfeld_coefficient_mJ_per_K2_per_mol_of_atoms": 0.7, "density_g_per_cm3": 7.47, "volume_Å3_per_atom": 24.58, "magnetic_order": "none", "dimensions_of_bonding": 3, "is_polar": false, "nearest_neighbours_Å": {"In–In": 2.71, "Pd–In": 2.76, "Y–In": 3.47}, "neighbours": {"Y": "16 In (8 at 3.47 and 8 at 3.94 Å)", "Pd": "8 In at 2.76 Å [cube]", "In1": "5 In (1 at 2.71 and 4 at 2.93 Å) and 4 Y at 3.47 Å", "In2": "2 Pd at 2.76 Å, 7 In (2 at 2.93 and 5 at 3.19 Å) and 2 Y at 3.94 Å"}, "lowest_mixture_of_other_formulas": [{"formula": "YPd2In7", "space_group": "I4/mmm", "share_of_atoms": 0.625, "formation_energy_eV_per_atom": -0.517, "structure_is_by_analogy": true}, {"formula": "YIn3", "space_group": "Pm-3m", "share_of_atoms": 0.25, "formation_energy_eV_per_atom": -0.528, "structure_is_from": "the Materials Project"}, {"formula": "In", "share_of_atoms": 0.125}], "energy_above_that_mixture_meV_per_atom": 146}, "notes_on_the_results": {"notes": ["DFT reaches this structure both by itself and after a learned potential has taken the relaxation's first steps. No distortion of lower symmetry was looked for, except any that an order of spins or orbitals brings, so the crystal may be unstable against one.", "No lower state came from starting with parallel or opposed spins."]}, "run_times": {"relaxation_and_ground_state": ["The learned potential PET-MAD, first guess at the structure, which DFT may not use (8 atoms): 11 s on 4 vCPUs (AMD EPYC).", "r²SCAN single point, 12 runs: from 6 s (8 atoms, 192 k-points, light settings) to 31 s (16 atoms, 100 k-points, spin-polarised, light settings) on 4 vCPUs (AMD EPYC), summing to 2.8 min.", "r²SCAN single point (16 atoms, 128 k-points, spin-polarised, light settings): 22 s on 16 vCPUs (AMD EPYC).", "r²SCAN relaxation, 3 runs (8 atoms): from 8 s (72 k-points, 2 steps) to 22 s (72 k-points, 10 steps) on 4 vCPUs (AMD EPYC), summing to 43 s.", "r²SCAN single point with band energies (8 atoms, 216 k-points, bands at 115 k-points): 19 s on 4 vCPUs (AMD EPYC).", "Together these used 22 vCPU-minutes."]}}